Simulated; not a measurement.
{"reaction": "[MoO₂(OH)₂(H₂O)] + C₆H₆O ⇌ [MoO₂(C₆H₅O)(OH)(H₂O)₂]", "what": "Exchange of hydroxide, oxide or water for C₆H₆O, to give Mo(VI) with 1 × phenolate, at a net charge of 0", "ligand": {"name": "phenolate", "as_a_neutral_molecule": "C₆H₆O", "SMILES_without_its_movable_protons,_and_with_its_donors_numbered": "[O-:1]c1ccccc1"}, "about": "An equilibrium in water at 25 °C and infinite dilution, of the sort that decides what wet etches, cleans and polishes dissolve and keep in solution. A complex here has one central atom, and is given in its lowest form found, with whatever number of bound waters that has. Ions and ligands are crossed to fill series, so many of these species would really precipitate, polymerise or react further, or form too slowly to be seen, and none of that is considered.", "series": ["Exchange of hydroxide, oxide or water for C₆H₆O, to give M(VI) with 1 × phenolate, at a net charge of 0", "Exchange of hydroxide, oxide or water for L, with a charge of 0, to give Mo(VI) with 1 × L, at a net charge of 0", "Exchange of hydroxide, oxide or water for C₆H₆O, to give Mo(VI) with n × phenolate, at a net charge of 0", "Exchange of hydroxide, oxide or water for C₆H₆O, to give Mo(VI) with 1 × phenolate, at a net charge of q"], "method": {"solvent": "There are two models of the water, both inside a continuum. The fuller one gives each solute 12 explicit outer waters, beyond any that are bound to its centre. The other has no outer waters. The continuum has no hydrogen bonds, and hydrates small or highly charged ions too weakly, so without outer waters a reaction that neutralises charge is often too favourable by many powers of ten.", "structures": "The learned potential OrbMol-v2, with a cheap continuum and corrections from DFT, searched the number of bound waters, the donors, the protons' places, the shape and the conformation. The lowest forms were then relaxed in B3LYP-D4 by PySCF, in C-PCM water with SMD's radii, with def2-SVP on H to F, def2-TZVP on heavier atoms (less the main groups' f functions), and diffuse functions on N, chalcogens and halogens. They were ranked by their free energy in ωB97M-V, the main method, less 8 kJ/mol for each bound water, which is our estimate of its gain from outer waters. The lowest was given outer waters, as were any close second and any likely form with one or two more bound waters, which may last only among outer ones. The lowest of those was then taken, by that method and the potential's vibrations, or by DFT's own where those were in doubt. It's used in every method. The model with no outer waters uses the form from which that cluster was begun, which needn't be its own lowest. Except under its clusters, a species is described below as it is with no outer waters.", "outer_waters": "The learned potential searched about 250 arrangements of the outer waters on that form, and B3LYP-D4 relaxed the whole of the likeliest cluster in which the solute keeps its protons and ligands. Its vibrations are from one-sided differences of DFT's forces, less the potential's estimate of their anharmonic error. A solute X has the chemical potential of X(H₂O)₁₂, less that of (H₂O)₁₂ at a twelfth of the liquid's concentration. One minimum so stands for the liquid's many arrangements. Bound waters may come off as it relaxes, which leaves more than 12 outer ones, and those further ones are subtracted at water's own chemical potential. The solute's conformation isn't searched again among the waters, so it may keep an inner hydrogen bond that they would really open. A free ligand, or an ion with only water's ligands, usually has the mean of two or three independent searches. Any CCSD(T) value with outer waters is ωB97M-V's, plus what CCSD(T) changes in the reaction without them, in which each proton is for this counted as H₃O⁺ less H₂O. There is none if a species has another form among the waters.", "free_energies": "All methods share the terms for nuclear motion: a rigid rotor with B3LYP-D4's unscaled harmonic vibrations, from differences of its forces, with Grimme's free-rotor entropy for modes under about 100 cm⁻¹. Small imaginary wavenumbers, which waters' nearly free turns often give, count as real. The terms include the spin's multiplicity and the symmetry number, which for a complex and its clusters is that of its donors on the nearest ideal polyhedron, halved if it's chiral and its ligand isn't. A linear complex has the whole molecule's, if that is larger. Other forms, conformers and orbital degeneracy aren't counted. Solutes are at 1 mol/L, and water is the pure liquid.", "stand_ins": "So it searched again, with a closed-shell element standing in for the centre, for the outer waters of [MoO₂(OH)₂(H₂O)], and for the outer waters of [MoO₂(C₆H₅O)(OH)(H₂O)₂]. DFT relaxed both results with the real element, and the second was taken if it was clearly lower or a new form.", "energies": "Final energies are single points by PySCF, in the def2-TZVPD basis with density fitting, in SMD's continuum of water at 25 °C, with SMD18's radii for Br and I and at least 2 Å for each metal. Elements past Kr have def2's scalar-relativistic core potentials, and there is no other relativity, no spin–orbit coupling and no counterpoise correction. The second continuum is C-PCM, with 1.2 times the van der Waals radii (1.32 Å for H, and at least 2.4 Å for metals) and no surface tensions. The values in a vacuum are on the same structures. There most ions with two or more negative charges don't bind their last electrons, which only the basis holds in. CCSD(T) is a composite estimate of its basis limit in a vacuum, with ωB97M-V's solvation energy added: Hartree–Fock in quadruple zeta, MP2's correlation extrapolated from triple and quadruple zeta (both by PySCF), and Psi4's DLPNO-CCSD(T) less its local MP2 in triple zeta, with its normal cut-offs, but for a tight one on pairs and looser ones on triples. The bases are jun-cc-pV(n+d)Z for H, B to F and Al to Cl, cc-pwCVnZ for the d block, and aug-cc-pwCVnZ less its highest diffuse shell for the heavier p block, with core potentials from Cu on. The d block's outer cores and the heavier p block's d shells are correlated, and other cores are frozen. On 14 small reactions of ours, the local approximation was 0.014 eV (0.6% of their mean size) from canonical CCSD(T) on average, and at most 0.04 eV (3%), and bound every complex a little too weakly. The local approximation can err more for a metal's oxo ions than for other species. On seven such reactions it was within 0.04 eV of canonical CCSD(T) for four, and off by 1.0, 2.2 and 2.3 powers of ten for the rest, the last being for HMnO₄'s pKa with no outer waters, which it puts at −2.0 against the canonical −4.3 (about 50% off).", "water": "With outer waters, a water molecule's chemical potential is the step from (H₂O)₁₂ to (H₂O)₁₃, by the means of about 16 searches of each. Without them, it's that of one molecule in the continuum, at 55.34 mol/L.", "properties": "Charges, spins and Wiberg's bond orders are of ωB97M-V's orbitals in SMD, in intrinsic atomic orbitals that are built on the free atoms' Hartree–Fock orbitals. The frontier levels are that calculation's too, where the lowest empty one is often a diffuse state, and the dipole is about the centre of mass.", "tests": "Of 464 species that were searched again with twice the starts, 13 came out over 14 kJ/mol lower with outer waters, which is 2.5 powers of ten in a constant, and 13 as much higher. The largest fall was 25 kJ/mol. Of 925 searches of outer waters on ions that had several, 1 ended over 25 kJ/mol above their middle one, or the lower of two. Such a stray is left out, but wouldn't be noticed in a complex with a ligand, which nearly always has only one. In 189 reactions with no outer waters, ωB97M-V/def2-QZVPPD was 2.9 kJ/mol from the main method on average (4.2% of their free energies' mean size). In 189 reactions with no outer waters, ωB97M-V by Psi4 was 0.9 kJ/mol from the main method on average (1.3% of their free energies' mean size).", "runs": "The runs below include those on rival forms, whose warnings needn't apply to the forms that are used."}, "results": [{"model": "with 12 outer waters", "equation": "[MoO₂(OH)₂(H₂O)] + C₆H₆O ⇌ [MoO₂(C₆H₅O)(OH)(H₂O)₂]", "known_error": "We found too few measured constants of this sort to check it. As a rough guide, this is the check of our binding constants. Against 553 binding constants that were measured, or follow from measured constants, ωB97M-V's values with 12 outer waters were 2.5 powers of ten off on average (50% of their mean size), with a mean error of +1.8.", "scatter": "Independent searches of one solute's outer waters scatter by about 6 kJ/mol, which here is a standard deviation of about 1.4 in the value.", "log₁₀ K of exchange": {"ωB97M-V": 2.4, "PBE0-D3(BJ)": 0.7, "r²SCAN-D4": 2.3, "CCSD(T)": 4.0}, "agreement": "The 4 methods agree in sign, and span 3.3, or 138% of ωB97M-V's value. They share the structures and the model of the water, whose errors aren't in that spread."}, {"model": "with no outer waters", "equation": "[MoO₂(OH)₂(H₂O)] + C₆H₆O ⇌ [MoO₂(C₆H₅O)(OH)(H₂O)₂]", "known_error": "We found too few measured constants of this sort to check it. As a rough guide, this is the check of our binding constants. Against 553 binding constants that were measured, or follow from measured constants, ωB97M-V's values with no outer waters were 9.3 powers of ten off on average (185% of their mean size), with a mean error of +9.3.", "log₁₀ K of exchange": {"ωB97M-V": -3.1, "PBE0-D3(BJ)": -3.1, "r²SCAN-D4": -2.0, "LC-ωPBE-D3(BJ)": -3.0, "CCSD(T)": -1.6}, "agreement": "The 5 methods agree in sign, and span 1.5, or 48% of ωB97M-V's value. They share the structures and the model of the water, whose errors aren't in that spread.", "in_another_continuum": {"ωB97M-V in C-PCM": -2.7}}], "free_energy's_parts_kJ_per_mol": {"ωB97M-V energy in a vacuum": -31.1, "ωB97M-V SMD solvation": -0.5, "B3LYP-D4 nuclear motion, with spin and symmetry": 49.5, "total with no outer waters": 17.9, "ωB97M-V change to the model with outer waters": -31.8, "total with 12 outer waters": -13.9}, "species": [{"species": "[MoO₂(OH)₂(H₂O)]", "spin": "singlet", "coordination_number": 5, "shape": "distorted trigonal bipyramidal", "opposite_each_other": ["H₂O and O"], "bonds_to_the_centre": [{"donor": "O", "B3LYP-D4_lengths_Å": [1.7, 1.703], "ωB97M-V_bond_orders": [1.75, 1.68]}, {"donor": "OH", "B3LYP-D4_lengths_Å": [1.896, 1.897], "ωB97M-V_bond_orders": [0.8, 0.8]}, {"donor": "H₂O", "B3LYP-D4_lengths_Å": [2.483], "ωB97M-V_bond_orders": [0.14]}], "ωB97M-V_charges_e": {"Mo": 1.93, "O, on average": -0.63, "OH, on average": -0.39, "H₂O": 0.1}, "most_positive_proton": {"on": "O", "ωB97M-V_charge_e": 0.43, "B3LYP-D4_bond_length_Å": 0.971}, "ωB97M-V_levels_eV": {"highest filled": -11.196, "lowest empty": 0.038}, "ωB97M-V_dipole_D": 10.47, "ωB97M-V_SMD_solvation_energy_kJ_per_mol": -120.3, "CCSD_T1_diagnostic": 0.0241, "B3LYP-D4_zero_point_energy_kJ_per_mol": 149.5, "symmetry_number": 1, "searched": {"relaxations by the learned potential": 264, "constitutions ranked by DFT": 19, "forms that DFT began to relax": 7}, "other_forms": [{"form": "[MoO₂(OH)₂]", "spin": "singlet", "shape": "tetrahedral", "donors": {"O": 2, "OH": 2}, "free_energy_above_it_with_no_outer_waters_kJ_per_mol": {"ωB97M-V": -6.1, "PBE0-D3(BJ)": -9.2, "r²SCAN-D4": -2.3, "LC-ωPBE-D3(BJ)": -9.4}}, {"form": "[MoO₂(OH)₂(H₂O)₂]", "spin": "singlet", "shape": "octahedral", "donors": {"O": 2, "OH": 2, "H₂O": 2}, "free_energy_above_it_with_no_outer_waters_kJ_per_mol": {"ωB97M-V": 10.7, "PBE0-D3(BJ)": 14.3, "r²SCAN-D4": 7.0, "LC-ωPBE-D3(BJ)": 12.9}}], "forms_compared_with_outer_waters": {"about": "Each is from its own search, and as DFT left it. Their free energies are by ωB97M-V and the learned potential's vibrations, and are unsure by about 10 kJ/mol. ", "forms": [{"form": "[MoO₂(OH)₂(H₂O)]", "spin": "singlet", "shape": "trigonal bipyramidal", "donors": {"O": 2, "OH": 2, "H₂O": 1}, "free_energy_kJ_per_mol": 0}, {"form": "[MoO₂(OH)₂(H₂O)₂]", "spin": "singlet", "shape": "octahedral", "donors": {"O": 2, "OH": 2, "H₂O": 2}, "free_energy_kJ_per_mol": 9}]}, "its_clusters_with_outer_waters": [{"hydrogen_bonds_given_to_the_outer_waters": 4, "hydrogen_bonds_taken_from_them": 5, "ωB97M-V_charge_on_them_e": 0.09, "B3LYP-D4_bonds_to_the_centre_Å": {"O": [1.704, 1.709], "OH": [1.871, 1.904], "H₂O": [2.471]}, "ωB97M-V_chemical_potential_less_that_with_no_outer_waters_kJ_per_mol": 11.8}, {"hydrogen_bonds_given_to_the_outer_waters": 4, "hydrogen_bonds_taken_from_them": 5, "ωB97M-V_charge_on_them_e": 0.13, "B3LYP-D4_bonds_to_the_centre_Å": {"O": [1.706, 1.715], "OH": [1.875, 1.879], "H₂O": [2.465]}, "ωB97M-V_chemical_potential_less_that_with_no_outer_waters_kJ_per_mol": 10.9}]}, {"species": "C₆H₆O", "spin": "singlet", "most_positive_proton": {"on": "O", "ωB97M-V_charge_e": 0.419, "B3LYP-D4_bond_length_Å": 0.97}, "ωB97M-V_most_negative_donor's_charge_e": -0.57, "ωB97M-V_levels_eV": {"highest filled": -8.625, "lowest empty": 1.173}, "ωB97M-V_dipole_D": 1.96, "ωB97M-V_SMD_solvation_energy_kJ_per_mol": -23.2, "CCSD_T1_diagnostic": 0.0111, "B3LYP-D4_zero_point_energy_kJ_per_mol": 273.9, "symmetry_number": 1, "searched": {"relaxations by the learned potential": 132, "constitutions ranked by DFT": 1, "forms that DFT began to relax": 1}, "its_clusters_with_outer_waters": [{"hydrogen_bonds_given_to_the_outer_waters": 1, "hydrogen_bonds_taken_from_them": 2, "ωB97M-V_charge_on_them_e": 0.02, "ωB97M-V_chemical_potential_less_that_with_no_outer_waters_kJ_per_mol": 15.0}, {"hydrogen_bonds_given_to_the_outer_waters": 1, "hydrogen_bonds_taken_from_them": 2, "ωB97M-V_charge_on_them_e": 0.0, "ωB97M-V_chemical_potential_less_that_with_no_outer_waters_kJ_per_mol": 13.9}, {"hydrogen_bonds_given_to_the_outer_waters": 1, "hydrogen_bonds_taken_from_them": 2, "ωB97M-V_charge_on_them_e": 0.0, "ωB97M-V_chemical_potential_less_that_with_no_outer_waters_kJ_per_mol": 15.1}]}, {"species": "[MoO₂(C₆H₅O)(OH)(H₂O)₂]", "spin": "singlet", "coordination_number": 6, "shape": "distorted octahedral", "opposite_each_other": ["H₂O and O", "H₂O and O"], "bonds_to_the_centre": [{"donor": "phenolic O of C₆H₅O", "B3LYP-D4_lengths_Å": [1.933], "ωB97M-V_bond_orders": [0.67]}, {"donor": "O", "B3LYP-D4_lengths_Å": [1.706, 1.709], "ωB97M-V_bond_orders": [1.73, 1.7]}, {"donor": "OH", "B3LYP-D4_lengths_Å": [1.931], "ωB97M-V_bond_orders": [0.74]}, {"donor": "H₂O", "B3LYP-D4_lengths_Å": [2.373, 2.383], "ωB97M-V_bond_orders": [0.18, 0.17]}], "ωB97M-V_charges_e": {"Mo": 1.87, "C₆H₅O": -0.46, "O, on average": -0.62, "OH": -0.42, "H₂O, on average": 0.12}, "most_positive_proton": {"on": "O", "ωB97M-V_charge_e": 0.431, "B3LYP-D4_bond_length_Å": 0.971}, "ωB97M-V_levels_eV": {"highest filled": -8.652, "lowest empty": 0.079}, "ωB97M-V_dipole_D": 13.8, "ωB97M-V_SMD_solvation_energy_kJ_per_mol": -144.1, "CCSD_T1_diagnostic": 0.0201, "B3LYP-D4_zero_point_energy_kJ_per_mol": 428.2, "symmetry_number": 1, "searched": {"relaxations by the learned potential": 176, "constitutions ranked by DFT": 15, "forms that DFT began to relax": 9}, "other_forms": [{"form": "[MoO₂(C₆H₅O)(OH)]", "spin": "singlet", "shape": "tetrahedral", "donors": {"phenolic O of C₆H₅O": 1, "OH": 1, "O": 2}, "free_energy_above_it_with_no_outer_waters_kJ_per_mol": {"ωB97M-V": -5.8, "PBE0-D3(BJ)": -12.6, "r²SCAN-D4": 1.6, "LC-ωPBE-D3(BJ)": -10.8}}, {"form": "[MoO₂(C₆H₆O)(OH)₂]", "spin": "singlet", "shape": "trigonal bipyramidal", "donors": {"phenolic OH of C₆H₆O": 1, "O": 2, "OH": 2}, "free_energy_above_it_with_no_outer_waters_kJ_per_mol": {"ωB97M-V": 3.1, "PBE0-D3(BJ)": 2.2, "r²SCAN-D4": 11.6, "LC-ωPBE-D3(BJ)": 1.1}}], "B3LYP-D4_harmonic_wavenumbers_cm⁻¹": "15i 33 64 75 125 150 163 176 191 196 223 234 243 255 272 288 329 360 369 400 427 459 484 534 583 594 597 625 638 714 749 787 850 884 905 935 967 1002 1009 1025 1040 1088 1150 1162 1273 1310 1358 1474 1509 1579 1583 1629 1641 3177 3183 3193 3198 3203 3737 3755 3772 3813 3836", "B3LYP-D4_atoms_Å": "Mo 0.000 0.000 0.000; O -0.159 0.187 1.918; C 0.223 -0.458 3.043; C 1.586 -0.607 3.353; C 1.959 -1.252 4.534; C 0.988 -1.754 5.409; C -0.368 -1.603 5.094; C -0.756 -0.959 3.916; H 2.336 -0.213 2.664; H 3.020 -1.364 4.772; H 1.286 -2.258 6.331; H -1.134 -1.990 5.772; H -1.811 -0.833 3.663; O -0.790 1.440 -0.462; O -0.353 -0.994 -1.617; O 0.640 -2.211 0.617; O 1.672 0.307 -0.177; O -2.070 -1.058 0.477; H 0.061 -1.871 -1.671; H -0.063 -2.737 1.032; H 1.394 -2.264 1.228; H -2.218 -1.345 1.393; H -2.282 -1.822 -0.083", "forms_compared_with_outer_waters": {"about": "Each is from its own search, and as DFT left it. Their free energies are by ωB97M-V and the learned potential's vibrations, and are unsure by about 10 kJ/mol. ", "forms": [{"form": "[MoO₂(C₆H₅O)(OH)(H₂O)₂]", "spin": "singlet", "shape": "octahedral", "donors": {"phenolic O of C₆H₅O": 1, "O": 2, "OH": 1, "H₂O": 2}, "free_energy_kJ_per_mol": 0}, {"form": "[MoO₂(C₆H₅O)(OH)(H₂O)]", "spin": "singlet", "shape": "trigonal bipyramidal", "donors": {"phenolic O of C₆H₅O": 1, "OH": 1, "O": 2, "H₂O": 1}, "free_energy_kJ_per_mol": 19}]}, "its_clusters_with_outer_waters": [{"hydrogen_bonds_given_to_the_outer_waters": 5, "hydrogen_bonds_taken_from_them": 5, "ωB97M-V_charge_on_them_e": 0.16, "B3LYP-D4_bonds_to_the_centre_Å": {"phenolic O of C₆H₅O": [1.947], "O": [1.714, 1.728], "OH": [1.908], "H₂O": [2.233, 2.366]}, "ωB97M-V_chemical_potential_less_that_with_no_outer_waters_kJ_per_mol": -5.8}], "the_first_cluster's_B3LYP-D4_atoms_Å": "Mo 0.000 0.000 0.000; O -0.117 0.804 1.769; C 0.366 0.535 2.999; C 1.744 0.630 3.257; C 2.231 0.369 4.540; C 1.356 0.015 5.575; C -0.018 -0.068 5.316; C -0.517 0.185 4.034; H 2.420 0.899 2.444; H 3.305 0.445 4.733; H 1.741 -0.186 6.577; H -0.711 -0.328 6.120; H -1.584 0.118 3.822; O -0.869 1.250 -0.818; O -0.311 -1.401 -1.257; O 0.632 -1.749 1.237; O 1.658 0.297 -0.315; O -2.060 -0.851 0.792; H 0.287 -2.208 -1.261; H -0.028 -2.394 1.568; H 1.493 -1.892 1.706; H -2.573 -0.178 1.315; H -2.682 -1.145 0.071; O -2.219 1.649 -3.219; H -3.104 1.992 -3.023; H -1.763 1.620 -2.350; O -0.439 -3.274 4.535; H -0.853 -3.619 5.342; H -0.191 -2.357 4.748; O -1.526 -3.308 1.987; H -1.339 -3.251 2.950; H -1.917 -2.451 1.706; O 3.469 -1.947 -0.332; H 3.442 -2.159 0.624; H 2.951 -1.119 -0.392; O 1.670 -4.639 3.253; H 0.948 -4.222 3.771; H 1.242 -4.885 2.402; O -3.833 -1.579 -1.108; H -4.057 -2.520 -1.058; H -3.321 -1.476 -1.952; O -2.387 3.096 0.640; H -1.851 2.525 0.049; H -2.990 3.572 0.049; O 1.338 -3.497 -1.306; H 2.147 -3.051 -0.963; H 1.023 -4.071 -0.571; O -2.181 -1.161 -3.233; H -2.250 -0.187 -3.349; H -1.431 -1.270 -2.600; O 2.951 -2.424 2.402; H 2.577 -3.264 2.784; H 3.169 -1.856 3.156; O -3.488 1.047 2.090; H -4.429 0.962 1.873; H -3.181 1.846 1.595; O 0.301 -5.016 0.815; H -0.063 -5.886 0.592; H -0.462 -4.480 1.135"}], "run_times": ["a search by a learned potential (OrbMol-v2, with a cheap continuum), with single points by B3LYP-D4 in C-PCM water in PySCF, 3 runs (3 to 13 atoms): 18 to 114 s each on 8 vCPUs (AMD EPYC).", "relaxation of the likeliest forms by B3LYP-D4 in C-PCM water, in PySCF, 3 runs (13 to 23 atoms): 57 to 1,031 s each on 8 vCPUs (AMD EPYC, Intel Xeon).", "a search by a learned potential (OrbMol-v2, with a cheap continuum), with single points and forces by B3LYP-D4 in C-PCM water in PySCF, 2 runs (16 to 26 atoms): 176 to 705 s each on 8 vCPUs (AMD EPYC).", "relaxation of the likeliest forms by B3LYP-D4 in C-PCM water, in PySCF, 2 runs (3 to 13 atoms): 17 to 45 s each on 4 vCPUs (AMD EPYC).", "vibrations by B3LYP-D4 in C-PCM water, in PySCF, 4 runs (3 to 13 atoms): 5 to 254 s each on 4 vCPUs (AMD EPYC).", "def2-TZVPD single points in PySCF, in four functionals in SMD water, and in ωB97M-V also in C-PCM and a vacuum, 11 runs (3 to 23 atoms): 11 to 1,786 s each on 4 vCPUs (AMD EPYC, Intel Xeon).", "vibrations by B3LYP-D4 in C-PCM water, in PySCF, 4 runs (13 to 23 atoms): 215 to 682 s each on 16 vCPUs (AMD EPYC, Intel Xeon).", "a search for forms with more bound waters by a learned potential (OrbMol-v2, with a cheap continuum), with single points by B3LYP-D4 in C-PCM water in PySCF, 2 runs (16 to 26 atoms): 39 to 113 s each on 8 vCPUs (AMD EPYC).", "a search of outer waters by a learned potential (OrbMol-v2, with a cheap continuum), 9 runs (46 to 59 atoms): 500 to 1,272 s each on 32 vCPUs (AMD EPYC, Intel Xeon).", "relaxation with outer waters by B3LYP-D4 in C-PCM water, in PySCF, 15 runs (46 to 59 atoms): 419 to 2,291 s each on 16 vCPUs (AMD EPYC, Intel Xeon).", "a search of outer waters by a learned potential (OrbMol-v2, with a cheap continuum), with a closed-shell stand-in for the centre, 6 runs (46 to 59 atoms): 725 to 1,756 s each on 32 vCPUs (AMD EPYC, Intel Xeon).", "def2-TZVPD single points in PySCF, in three functionals in SMD water, 7 runs (46 to 49 atoms): 775 to 1,210 s each on 16 vCPUs (AMD EPYC, Intel Xeon).", "vibrations with outer waters by B3LYP-D4 in C-PCM water, in PySCF, 10 runs (46 to 59 atoms): 984 to 2,679 s each on 32 vCPUs (AMD EPYC).", "def2-TZVPD single points in PySCF, in three functionals in SMD water, 2 runs (53 to 59 atoms): 1,274 to 1,478 s each on 32 vCPUs (AMD EPYC)."]}